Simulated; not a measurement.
{"series": "on several surfaces: N₂H₄ replaces a surface NH₂ with NHNH₂, releasing NH₃", "what_changes": "the surface", "about": "These values are gathered from the members' own records, and the series may have further members that aren't given here. A pair of members is compared in the methods that have both. The methods disagree on it if two put it in opposite orders, each by more than any stated margin, and it's otherwise too close to tell if one is within that margin. Signs are counted likewise. A percentage is null where the mean size is within the margin. Agreement between methods doesn't show that they're right.", "quantities": [{"quantity": "the barrier from the lowest earlier minimum on the surface to the saddle, in eV", "methods_and_checks": [{"for": ["AlN(10-10), with one NH₂ on each top Al and one H on each top N", "amorphous Si₂N₂O with 1.7 NH₂, 3.4 OH and 3.4 NH per nm²", "amorphous Si₃N₄ with 4.3 NH₂ and 4.3 NH per nm²"], "about": "Plane-wave PAW DFT on slabs in VASP 6.6.1, with no zero-point terms. A learned potential proposed the structures, r²SCAN+rVV10 converged them, and any other method is a single point on those. This sort of step hasn't been checked against measurements. Where 17 of our saddles' energies from the gas were set against experiments, mostly for small molecules on silicon and metals, r²SCAN+rVV10 was off by 0.38 eV on average (70% of their mean size), and too low in 16. On the same structures the error was 0.30 eV (55%) in rev-vdW-DF2, 0.28 eV (51%) in RPBE. These checks, and any counts of repeated searches, are from calculations in our DFT code, another code. On our DFT code's structures for 81 cases, VASP's barriers and energies differed from that code's by a mean 0.016 eV in r²SCAN+rVV10 (1.4% of their mean size), by 0.009 eV or less in HSE06-D3(BJ) and RPBE (under 1%), and by 0.031 eV in rev-vdW-DF2 (3%). In the 38 quickest of 64 cases that were repeated whole, r²SCAN+rVV10's values differed by a median 0.013 eV (1%). But three of those searches ended with another path or site, and had values up to fourfold, or 1.5 eV, apart. RPBE has no dispersion term, so can put a state that dispersion binds, as it does a large adsorbed molecule, far too high. The methods' agreement is therefore also counted without it."}, {"for": ["Si(100)-(2×1), with one NH₂ and one H on each dimer, and every NH₂ on the same side of the row", "β-Si₃N₄(0001) with 6.0 NH₂ and 6.0 NH per nm²", "β-Si₃N₄(10-10) with 4.5 NH₂ and 4.5 NH per nm²"], "about": "Plane-wave PAW DFT on slabs in VASP 6.6.1, with no zero-point terms. A learned potential proposed the structures, r²SCAN+rVV10 converged them, and any other method is a single point on those. This sort of step hasn't been checked against measurements. Where 17 of our saddles' energies from the gas were set against experiments, mostly for small molecules on silicon and metals, r²SCAN+rVV10 was off by 0.38 eV on average (70% of their mean size), and too low in 16. On the same structures the error was 0.30 eV (55%) in rev-vdW-DF2, 0.28 eV (51%) in RPBE. These checks, and any counts of repeated searches, are from calculations in our DFT code, another code. On our DFT code's structures for 81 cases, VASP's barriers and energies differed from that code's by a mean 0.016 eV in r²SCAN+rVV10 (1.4% of their mean size), by 0.009 eV or less in HSE06-D3(BJ) and RPBE (under 1%), and by 0.031 eV in rev-vdW-DF2 (3%). In the 38 quickest of 64 cases that were repeated whole, r²SCAN+rVV10's values differed by a median 0.013 eV (1%). But three of those searches ended with another path or site, and had values up to fourfold, or 1.5 eV, apart. RPBE has no dispersion term, so can put a state that dispersion binds, as it does a large adsorbed molecule, far too high. The methods' agreement is therefore also counted without it. A value “on a cluster” is a hybrid's on the slab, corrected to the named method on a cluster that is cut from it, and so isn't independent of that hybrid's."}], "members": [{"member": "AlN(10-10), with one NH₂ on each top Al and one H on each top N", "note": "Its own record lists a doubt.", "r²SCAN+rVV10": 1.75, "HSE06-D3(BJ)": 1.83, "rev-vdW-DF2": 1.74, "RPBE": 2.04}, {"member": "Si(100)-(2×1), with one NH₂ and one H on each dimer, and every NH₂ on the same side of the row", "r²SCAN+rVV10": 1.26, "CCSD(T) on a cluster": 1.5, "HSE06-D3(BJ)": 1.29, "rev-vdW-DF2": 1.17, "RPBE": 1.56, "ωB97M-V on a cluster": 1.46}, {"member": "amorphous Si₂N₂O with 1.7 NH₂, 3.4 OH and 3.4 NH per nm²", "note": "It lies at whichever site of one amorphous patch its own search chose, so a difference from another member can be that of their sites.", "r²SCAN+rVV10": 1.46, "HSE06-D3(BJ)": 1.54, "rev-vdW-DF2": 1.39, "RPBE": 1.56}, {"member": "amorphous Si₃N₄ with 4.3 NH₂ and 4.3 NH per nm²", "note": "Its own record lists a doubt. It lies at whichever site of one amorphous patch its own search chose, so a difference from another member can be that of their sites. Its saddle is very loose, or another motion's.", "r²SCAN+rVV10": 1.8, "HSE06-D3(BJ)": 1.82, "rev-vdW-DF2": 1.7, "RPBE": 1.84}, {"member": "β-Si₃N₄(0001) with 6.0 NH₂ and 6.0 NH per nm²", "note": "Its value was withheld."}, {"member": "β-Si₃N₄(10-10) with 4.5 NH₂ and 4.5 NH per nm²", "r²SCAN+rVV10": 1.55, "CCSD(T) on a cluster": 1.76, "HSE06-D3(BJ)": 1.65, "rev-vdW-DF2": 1.43, "RPBE": 1.76, "ωB97M-V on a cluster": 1.75}], "agreement": {"margin": 0.03, "all methods but RPBE and CCSD(T) on a cluster and ωB97M-V on a cluster": {"on_each_member's_sign": {"agree": 5, "disagree": 0}, "on_each_pair's_order": {"agree": 9, "disagree": 1}}, "all methods": {"on_each_member's_sign": {"agree": 5, "disagree": 0}, "on_each_pair's_order": {"agree": 8, "disagree": 1, "too_close_to_tell": 1}}, "HSE06-D3(BJ) against r²SCAN+rVV10": {"on_each_member's_sign": {"agree": 5, "disagree": 0}, "on_each_pair's_order": {"agree": 9, "disagree": 0, "too_close_to_tell": 1}, "mean_difference": 0.062, "mean_absolute_difference_as_percent_of_the_mean_size": 4.0, "mean_absolute_difference_in_changes_between_members_as_percent_of_their_mean_size": 15.3}, "rev-vdW-DF2 against r²SCAN+rVV10": {"on_each_member's_sign": {"agree": 5, "disagree": 0}, "on_each_pair's_order": {"agree": 9, "disagree": 1}, "mean_difference": -0.078, "mean_absolute_difference_as_percent_of_the_mean_size": 5.0, "mean_absolute_difference_in_changes_between_members_as_percent_of_their_mean_size": 18.2}, "RPBE against r²SCAN+rVV10": {"on_each_member's_sign": {"agree": 5, "disagree": 0}, "on_each_pair's_order": {"agree": 8, "disagree": 1, "too_close_to_tell": 1}, "mean_difference": 0.188, "mean_absolute_difference_as_percent_of_the_mean_size": 12.0, "mean_absolute_difference_in_changes_between_members_as_percent_of_their_mean_size": 51.8}, "CCSD(T) on a cluster against r²SCAN+rVV10": {"on_each_member's_sign": {"agree": 2, "disagree": 0}, "on_each_pair's_order": {"agree": 1, "disagree": 0}, "mean_difference": 0.225, "mean_absolute_difference_as_percent_of_the_mean_size": 16.0, "mean_absolute_difference_in_changes_between_members_as_percent_of_their_mean_size": 10.3}, "ωB97M-V on a cluster against r²SCAN+rVV10": {"on_each_member's_sign": {"agree": 2, "disagree": 0}, "on_each_pair's_order": {"agree": 1, "disagree": 0}, "mean_difference": 0.2, "mean_absolute_difference_as_percent_of_the_mean_size": 14.2, "mean_absolute_difference_in_changes_between_members_as_percent_of_their_mean_size": 0.0}}}, {"quantity": "the largest rise on the whole way from the reactants to the products, any desorption included, in eV", "methods_and_checks": [{"for": ["AlN(10-10), with one NH₂ on each top Al and one H on each top N", "amorphous Si₂N₂O with 1.7 NH₂, 3.4 OH and 3.4 NH per nm²", "amorphous Si₃N₄ with 4.3 NH₂ and 4.3 NH per nm²"], "about": "Plane-wave PAW DFT on slabs in VASP 6.6.1, with no zero-point terms. A learned potential proposed the structures, r²SCAN+rVV10 converged them, and any other method is a single point on those. This sort of step hasn't been checked against measurements. Where 17 of our saddles' energies from the gas were set against experiments, mostly for small molecules on silicon and metals, r²SCAN+rVV10 was off by 0.38 eV on average (70% of their mean size), and too low in 16. On the same structures the error was 0.30 eV (55%) in rev-vdW-DF2, 0.28 eV (51%) in RPBE. These checks, and any counts of repeated searches, are from calculations in our DFT code, another code. On our DFT code's structures for 81 cases, VASP's barriers and energies differed from that code's by a mean 0.016 eV in r²SCAN+rVV10 (1.4% of their mean size), by 0.009 eV or less in HSE06-D3(BJ) and RPBE (under 1%), and by 0.031 eV in rev-vdW-DF2 (3%). In the 38 quickest of 64 cases that were repeated whole, r²SCAN+rVV10's values differed by a median 0.013 eV (1%). But three of those searches ended with another path or site, and had values up to fourfold, or 1.5 eV, apart. RPBE has no dispersion term, so can put a state that dispersion binds, as it does a large adsorbed molecule, far too high. The methods' agreement is therefore also counted without it."}, {"for": ["Si(100)-(2×1), with one NH₂ and one H on each dimer, and every NH₂ on the same side of the row", "β-Si₃N₄(0001) with 6.0 NH₂ and 6.0 NH per nm²", "β-Si₃N₄(10-10) with 4.5 NH₂ and 4.5 NH per nm²"], "about": "Plane-wave PAW DFT on slabs in VASP 6.6.1, with no zero-point terms. A learned potential proposed the structures, r²SCAN+rVV10 converged them, and any other method is a single point on those. This sort of step hasn't been checked against measurements. Where 17 of our saddles' energies from the gas were set against experiments, mostly for small molecules on silicon and metals, r²SCAN+rVV10 was off by 0.38 eV on average (70% of their mean size), and too low in 16. On the same structures the error was 0.30 eV (55%) in rev-vdW-DF2, 0.28 eV (51%) in RPBE. These checks, and any counts of repeated searches, are from calculations in our DFT code, another code. On our DFT code's structures for 81 cases, VASP's barriers and energies differed from that code's by a mean 0.016 eV in r²SCAN+rVV10 (1.4% of their mean size), by 0.009 eV or less in HSE06-D3(BJ) and RPBE (under 1%), and by 0.031 eV in rev-vdW-DF2 (3%). In the 38 quickest of 64 cases that were repeated whole, r²SCAN+rVV10's values differed by a median 0.013 eV (1%). But three of those searches ended with another path or site, and had values up to fourfold, or 1.5 eV, apart. RPBE has no dispersion term, so can put a state that dispersion binds, as it does a large adsorbed molecule, far too high. The methods' agreement is therefore also counted without it. A value “on a cluster” is a hybrid's on the slab, corrected to the named method on a cluster that is cut from it, and so isn't independent of that hybrid's."}], "members": [{"member": "AlN(10-10), with one NH₂ on each top Al and one H on each top N", "note": "Its own record lists a doubt.", "r²SCAN+rVV10": 1.75, "HSE06-D3(BJ)": 1.83, "rev-vdW-DF2": 1.74, "RPBE": 2.08}, {"member": "Si(100)-(2×1), with one NH₂ and one H on each dimer, and every NH₂ on the same side of the row", "r²SCAN+rVV10": 1.26, "CCSD(T) on a cluster": 1.5, "HSE06-D3(BJ)": 1.29, "rev-vdW-DF2": 1.17, "RPBE": 1.56, "ωB97M-V on a cluster": 1.46}, {"member": "amorphous Si₂N₂O with 1.7 NH₂, 3.4 OH and 3.4 NH per nm²", "note": "It lies at whichever site of one amorphous patch its own search chose, so a difference from another member can be that of their sites.", "r²SCAN+rVV10": 1.46, "HSE06-D3(BJ)": 1.54, "rev-vdW-DF2": 1.39, "RPBE": 1.56}, {"member": "amorphous Si₃N₄ with 4.3 NH₂ and 4.3 NH per nm²", "note": "Its own record lists a doubt. It lies at whichever site of one amorphous patch its own search chose, so a difference from another member can be that of their sites. Its saddle is very loose, or another motion's.", "r²SCAN+rVV10": 1.8, "HSE06-D3(BJ)": 1.82, "rev-vdW-DF2": 1.7, "RPBE": 1.84}, {"member": "β-Si₃N₄(0001) with 6.0 NH₂ and 6.0 NH per nm²", "note": "Its value was withheld."}, {"member": "β-Si₃N₄(10-10) with 4.5 NH₂ and 4.5 NH per nm²", "r²SCAN+rVV10": 1.55, "CCSD(T) on a cluster": 1.76, "HSE06-D3(BJ)": 1.65, "rev-vdW-DF2": 1.43, "RPBE": 1.76, "ωB97M-V on a cluster": 1.75}], "agreement": {"margin": 0.03, "all methods but RPBE and CCSD(T) on a cluster and ωB97M-V on a cluster": {"on_each_member's_sign": {"agree": 5, "disagree": 0}, "on_each_pair's_order": {"agree": 9, "disagree": 1}}, "all methods": {"on_each_member's_sign": {"agree": 5, "disagree": 0}, "on_each_pair's_order": {"agree": 8, "disagree": 1, "too_close_to_tell": 1}}, "HSE06-D3(BJ) against r²SCAN+rVV10": {"on_each_member's_sign": {"agree": 5, "disagree": 0}, "on_each_pair's_order": {"agree": 9, "disagree": 0, "too_close_to_tell": 1}, "mean_difference": 0.062, "mean_absolute_difference_as_percent_of_the_mean_size": 4.0, "mean_absolute_difference_in_changes_between_members_as_percent_of_their_mean_size": 15.3}, "rev-vdW-DF2 against r²SCAN+rVV10": {"on_each_member's_sign": {"agree": 5, "disagree": 0}, "on_each_pair's_order": {"agree": 9, "disagree": 1}, "mean_difference": -0.078, "mean_absolute_difference_as_percent_of_the_mean_size": 5.0, "mean_absolute_difference_in_changes_between_members_as_percent_of_their_mean_size": 18.2}, "RPBE against r²SCAN+rVV10": {"on_each_member's_sign": {"agree": 5, "disagree": 0}, "on_each_pair's_order": {"agree": 8, "disagree": 1, "too_close_to_tell": 1}, "mean_difference": 0.196, "mean_absolute_difference_as_percent_of_the_mean_size": 12.5, "mean_absolute_difference_in_changes_between_members_as_percent_of_their_mean_size": 56.9}, "CCSD(T) on a cluster against r²SCAN+rVV10": {"on_each_member's_sign": {"agree": 2, "disagree": 0}, "on_each_pair's_order": {"agree": 1, "disagree": 0}, "mean_difference": 0.225, "mean_absolute_difference_as_percent_of_the_mean_size": 16.0, "mean_absolute_difference_in_changes_between_members_as_percent_of_their_mean_size": 10.3}, "ωB97M-V on a cluster against r²SCAN+rVV10": {"on_each_member's_sign": {"agree": 2, "disagree": 0}, "on_each_pair's_order": {"agree": 1, "disagree": 0}, "mean_difference": 0.2, "mean_absolute_difference_as_percent_of_the_mean_size": 14.2, "mean_absolute_difference_in_changes_between_members_as_percent_of_their_mean_size": 0.0}}}, {"quantity": "the saddle's energy from the gas, in eV", "methods_and_checks": [{"for": ["AlN(10-10), with one NH₂ on each top Al and one H on each top N", "amorphous Si₂N₂O with 1.7 NH₂, 3.4 OH and 3.4 NH per nm²", "amorphous Si₃N₄ with 4.3 NH₂ and 4.3 NH per nm²"], "about": "Plane-wave PAW DFT on slabs in VASP 6.6.1, with no zero-point terms. A learned potential proposed the structures, r²SCAN+rVV10 converged them, and any other method is a single point on those. This sort of step hasn't been checked against measurements. Where 17 of our saddles' energies from the gas were set against experiments, mostly for small molecules on silicon and metals, r²SCAN+rVV10 was off by 0.38 eV on average (70% of their mean size), and too low in 16. On the same structures the error was 0.30 eV (55%) in rev-vdW-DF2, 0.28 eV (51%) in RPBE. These checks, and any counts of repeated searches, are from calculations in our DFT code, another code. On our DFT code's structures for 81 cases, VASP's barriers and energies differed from that code's by a mean 0.016 eV in r²SCAN+rVV10 (1.4% of their mean size), by 0.009 eV or less in HSE06-D3(BJ) and RPBE (under 1%), and by 0.031 eV in rev-vdW-DF2 (3%). In the 38 quickest of 64 cases that were repeated whole, r²SCAN+rVV10's values differed by a median 0.013 eV (1%). But three of those searches ended with another path or site, and had values up to fourfold, or 1.5 eV, apart. RPBE has no dispersion term, so can put a state that dispersion binds, as it does a large adsorbed molecule, far too high. The methods' agreement is therefore also counted without it."}, {"for": ["Si(100)-(2×1), with one NH₂ and one H on each dimer, and every NH₂ on the same side of the row", "β-Si₃N₄(0001) with 6.0 NH₂ and 6.0 NH per nm²", "β-Si₃N₄(10-10) with 4.5 NH₂ and 4.5 NH per nm²"], "about": "Plane-wave PAW DFT on slabs in VASP 6.6.1, with no zero-point terms. A learned potential proposed the structures, r²SCAN+rVV10 converged them, and any other method is a single point on those. This sort of step hasn't been checked against measurements. Where 17 of our saddles' energies from the gas were set against experiments, mostly for small molecules on silicon and metals, r²SCAN+rVV10 was off by 0.38 eV on average (70% of their mean size), and too low in 16. On the same structures the error was 0.30 eV (55%) in rev-vdW-DF2, 0.28 eV (51%) in RPBE. These checks, and any counts of repeated searches, are from calculations in our DFT code, another code. On our DFT code's structures for 81 cases, VASP's barriers and energies differed from that code's by a mean 0.016 eV in r²SCAN+rVV10 (1.4% of their mean size), by 0.009 eV or less in HSE06-D3(BJ) and RPBE (under 1%), and by 0.031 eV in rev-vdW-DF2 (3%). In the 38 quickest of 64 cases that were repeated whole, r²SCAN+rVV10's values differed by a median 0.013 eV (1%). But three of those searches ended with another path or site, and had values up to fourfold, or 1.5 eV, apart. RPBE has no dispersion term, so can put a state that dispersion binds, as it does a large adsorbed molecule, far too high. The methods' agreement is therefore also counted without it. A value “on a cluster” is a hybrid's on the slab, corrected to the named method on a cluster that is cut from it, and so isn't independent of that hybrid's."}], "members": [{"member": "AlN(10-10), with one NH₂ on each top Al and one H on each top N", "note": "Its own record lists a doubt.", "r²SCAN+rVV10": 1.2, "HSE06-D3(BJ)": 1.26, "rev-vdW-DF2": 1.22, "RPBE": 2.08}, {"member": "Si(100)-(2×1), with one NH₂ and one H on each dimer, and every NH₂ on the same side of the row", "r²SCAN+rVV10": 0.75, "CCSD(T) on a cluster": 1.01, "HSE06-D3(BJ)": 0.79, "rev-vdW-DF2": 0.68, "RPBE": 1.5, "ωB97M-V on a cluster": 0.97}, {"member": "amorphous Si₂N₂O with 1.7 NH₂, 3.4 OH and 3.4 NH per nm²", "note": "It lies at whichever site of one amorphous patch its own search chose, so a difference from another member can be that of their sites.", "r²SCAN+rVV10": 0.48, "HSE06-D3(BJ)": 0.58, "rev-vdW-DF2": 0.46, "RPBE": 1.38}, {"member": "amorphous Si₃N₄ with 4.3 NH₂ and 4.3 NH per nm²", "note": "Its own record lists a doubt. It lies at whichever site of one amorphous patch its own search chose, so a difference from another member can be that of their sites. Its saddle is very loose, or another motion's.", "r²SCAN+rVV10": 0.91, "HSE06-D3(BJ)": 0.98, "rev-vdW-DF2": 0.87, "RPBE": 1.8}, {"member": "β-Si₃N₄(0001) with 6.0 NH₂ and 6.0 NH per nm²", "note": "Its value was withheld."}, {"member": "β-Si₃N₄(10-10) with 4.5 NH₂ and 4.5 NH per nm²", "r²SCAN+rVV10": 0.88, "CCSD(T) on a cluster": 1.1, "HSE06-D3(BJ)": 0.98, "rev-vdW-DF2": 0.8, "RPBE": 1.7, "ωB97M-V on a cluster": 1.09}], "agreement": {"margin": 0.03, "all methods but RPBE and CCSD(T) on a cluster and ωB97M-V on a cluster": {"on_each_member's_sign": {"agree": 5, "disagree": 0}, "on_each_pair's_order": {"agree": 9, "disagree": 0, "too_close_to_tell": 1}}, "all methods": {"on_each_member's_sign": {"agree": 5, "disagree": 0}, "on_each_pair's_order": {"agree": 9, "disagree": 0, "too_close_to_tell": 1}}, "HSE06-D3(BJ) against r²SCAN+rVV10": {"on_each_member's_sign": {"agree": 5, "disagree": 0}, "on_each_pair's_order": {"agree": 9, "disagree": 0, "too_close_to_tell": 1}, "mean_difference": 0.074, "mean_absolute_difference_as_percent_of_the_mean_size": 8.8, "mean_absolute_difference_in_changes_between_members_as_percent_of_their_mean_size": 10.0}, "rev-vdW-DF2 against r²SCAN+rVV10": {"on_each_member's_sign": {"agree": 5, "disagree": 0}, "on_each_pair's_order": {"agree": 9, "disagree": 0, "too_close_to_tell": 1}, "mean_difference": -0.038, "mean_absolute_difference_as_percent_of_the_mean_size": 5.5, "mean_absolute_difference_in_changes_between_members_as_percent_of_their_mean_size": 15.6}, "RPBE against r²SCAN+rVV10": {"on_each_member's_sign": {"agree": 5, "disagree": 0}, "on_each_pair's_order": {"agree": 9, "disagree": 0, "too_close_to_tell": 1}, "mean_difference": 0.848, "mean_absolute_difference_as_percent_of_the_mean_size": 100.5, "mean_absolute_difference_in_changes_between_members_as_percent_of_their_mean_size": 23.1}, "CCSD(T) on a cluster against r²SCAN+rVV10": {"on_each_member's_sign": {"agree": 2, "disagree": 0}, "on_each_pair's_order": {"agree": 1, "disagree": 0}, "mean_difference": 0.24, "mean_absolute_difference_as_percent_of_the_mean_size": 29.4, "mean_absolute_difference_in_changes_between_members_as_percent_of_their_mean_size": 30.8}, "ωB97M-V on a cluster against r²SCAN+rVV10": {"on_each_member's_sign": {"agree": 2, "disagree": 0}, "on_each_pair's_order": {"agree": 1, "disagree": 0}, "mean_difference": 0.215, "mean_absolute_difference_as_percent_of_the_mean_size": 26.4, "mean_absolute_difference_in_changes_between_members_as_percent_of_their_mean_size": 7.7}}}, {"quantity": "the adsorption energy, in eV", "methods_and_checks": [{"for": ["AlN(10-10), with one NH₂ on each top Al and one H on each top N", "amorphous Si₂N₂O with 1.7 NH₂, 3.4 OH and 3.4 NH per nm²", "amorphous Si₃N₄ with 4.3 NH₂ and 4.3 NH per nm²"], "about": "Plane-wave PAW DFT on slabs in VASP 6.6.1, with no zero-point terms. A learned potential proposed the structures, r²SCAN+rVV10 converged them, and any other method is a single point on those. This sort of step hasn't been checked against measurements. Where 17 of our saddles' energies from the gas were set against experiments, mostly for small molecules on silicon and metals, r²SCAN+rVV10 was off by 0.38 eV on average (70% of their mean size), and too low in 16. On the same structures the error was 0.30 eV (55%) in rev-vdW-DF2, 0.28 eV (51%) in RPBE. These checks, and any counts of repeated searches, are from calculations in our DFT code, another code. On our DFT code's structures for 81 cases, VASP's barriers and energies differed from that code's by a mean 0.016 eV in r²SCAN+rVV10 (1.4% of their mean size), by 0.009 eV or less in HSE06-D3(BJ) and RPBE (under 1%), and by 0.031 eV in rev-vdW-DF2 (3%). In the 38 quickest of 64 cases that were repeated whole, r²SCAN+rVV10's values differed by a median 0.013 eV (1%). But three of those searches ended with another path or site, and had values up to fourfold, or 1.5 eV, apart. RPBE has no dispersion term, so can put a state that dispersion binds, as it does a large adsorbed molecule, far too high. The methods' agreement is therefore also counted without it."}, {"for": ["Si(100)-(2×1), with one NH₂ and one H on each dimer, and every NH₂ on the same side of the row", "β-Si₃N₄(0001) with 6.0 NH₂ and 6.0 NH per nm²", "β-Si₃N₄(10-10) with 4.5 NH₂ and 4.5 NH per nm²"], "about": "Plane-wave PAW DFT on slabs in VASP 6.6.1, with no zero-point terms. A learned potential proposed the structures, r²SCAN+rVV10 converged them, and any other method is a single point on those. This sort of step hasn't been checked against measurements. Where 17 of our saddles' energies from the gas were set against experiments, mostly for small molecules on silicon and metals, r²SCAN+rVV10 was off by 0.38 eV on average (70% of their mean size), and too low in 16. On the same structures the error was 0.30 eV (55%) in rev-vdW-DF2, 0.28 eV (51%) in RPBE. These checks, and any counts of repeated searches, are from calculations in our DFT code, another code. On our DFT code's structures for 81 cases, VASP's barriers and energies differed from that code's by a mean 0.016 eV in r²SCAN+rVV10 (1.4% of their mean size), by 0.009 eV or less in HSE06-D3(BJ) and RPBE (under 1%), and by 0.031 eV in rev-vdW-DF2 (3%). In the 38 quickest of 64 cases that were repeated whole, r²SCAN+rVV10's values differed by a median 0.013 eV (1%). But three of those searches ended with another path or site, and had values up to fourfold, or 1.5 eV, apart. RPBE has no dispersion term, so can put a state that dispersion binds, as it does a large adsorbed molecule, far too high. The methods' agreement is therefore also counted without it. A value “on a cluster” is a hybrid's on the slab, corrected to the named method on a cluster that is cut from it, and so isn't independent of that hybrid's."}], "members": [{"member": "AlN(10-10), with one NH₂ on each top Al and one H on each top N", "note": "Its own record lists a doubt.", "r²SCAN+rVV10": -0.56, "HSE06-D3(BJ)": -0.57, "rev-vdW-DF2": -0.52, "RPBE": 0.04}, {"member": "Si(100)-(2×1), with one NH₂ and one H on each dimer, and every NH₂ on the same side of the row", "r²SCAN+rVV10": -0.52, "CCSD(T) on a cluster": -0.49, "HSE06-D3(BJ)": -0.49, "rev-vdW-DF2": -0.48, "RPBE": -0.06, "ωB97M-V on a cluster": -0.49}, {"member": "amorphous Si₂N₂O with 1.7 NH₂, 3.4 OH and 3.4 NH per nm²", "note": "It lies at whichever site of one amorphous patch its own search chose, so a difference from another member can be that of their sites.", "r²SCAN+rVV10": -0.98, "HSE06-D3(BJ)": -0.96, "rev-vdW-DF2": -0.92, "RPBE": -0.18}, {"member": "amorphous Si₃N₄ with 4.3 NH₂ and 4.3 NH per nm²", "note": "Its own record lists a doubt. It lies at whichever site of one amorphous patch its own search chose, so a difference from another member can be that of their sites.", "r²SCAN+rVV10": -0.89, "HSE06-D3(BJ)": -0.84, "rev-vdW-DF2": -0.83, "RPBE": -0.04}, {"member": "β-Si₃N₄(0001) with 6.0 NH₂ and 6.0 NH per nm²", "note": "Its own record lists a doubt.", "r²SCAN+rVV10": -0.42, "CCSD(T) on a cluster": -0.38, "HSE06-D3(BJ)": -0.39, "rev-vdW-DF2": -0.36, "RPBE": 0.02, "ωB97M-V on a cluster": -0.37}, {"member": "β-Si₃N₄(10-10) with 4.5 NH₂ and 4.5 NH per nm²", "r²SCAN+rVV10": -0.67, "CCSD(T) on a cluster": -0.66, "HSE06-D3(BJ)": -0.67, "rev-vdW-DF2": -0.64, "RPBE": -0.06, "ωB97M-V on a cluster": -0.66}], "agreement": {"margin": 0.03, "all methods but RPBE and CCSD(T) on a cluster and ωB97M-V on a cluster": {"on_each_member's_sign": {"agree": 6, "disagree": 0}, "on_each_pair's_order": {"agree": 15, "disagree": 0}}, "all methods": {"on_each_member's_sign": {"agree": 4, "disagree": 1, "too_close_to_tell": 1}, "on_each_pair's_order": {"agree": 10, "disagree": 1, "too_close_to_tell": 4}}, "HSE06-D3(BJ) against r²SCAN+rVV10": {"on_each_member's_sign": {"agree": 6, "disagree": 0}, "on_each_pair's_order": {"agree": 15, "disagree": 0}, "mean_difference": 0.02, "mean_absolute_difference_as_percent_of_the_mean_size": 3.5, "mean_absolute_difference_in_changes_between_members_as_percent_of_their_mean_size": 10.0}, "rev-vdW-DF2 against r²SCAN+rVV10": {"on_each_member's_sign": {"agree": 6, "disagree": 0}, "on_each_pair's_order": {"agree": 15, "disagree": 0}, "mean_difference": 0.0483, "mean_absolute_difference_as_percent_of_the_mean_size": 7.2, "mean_absolute_difference_in_changes_between_members_as_percent_of_their_mean_size": 5.7}, "RPBE against r²SCAN+rVV10": {"on_each_member's_sign": {"agree": 4, "disagree": 1, "too_close_to_tell": 1}, "on_each_pair's_order": {"agree": 10, "disagree": 1, "too_close_to_tell": 4}, "mean_difference": 0.627, "mean_absolute_difference_as_percent_of_the_mean_size": 93.1, "mean_absolute_difference_in_changes_between_members_as_percent_of_their_mean_size": 76.6}, "CCSD(T) on a cluster against r²SCAN+rVV10": {"on_each_member's_sign": {"agree": 3, "disagree": 0}, "on_each_pair's_order": {"agree": 3, "disagree": 0}, "mean_difference": 0.0267, "mean_absolute_difference_as_percent_of_the_mean_size": 5.0, "mean_absolute_difference_in_changes_between_members_as_percent_of_their_mean_size": 12.0}, "ωB97M-V on a cluster against r²SCAN+rVV10": {"on_each_member's_sign": {"agree": 3, "disagree": 0}, "on_each_pair's_order": {"agree": 3, "disagree": 0}, "mean_difference": 0.03, "mean_absolute_difference_as_percent_of_the_mean_size": 5.6, "mean_absolute_difference_in_changes_between_members_as_percent_of_their_mean_size": 16.0}}}, {"quantity": "the reaction energy, in eV", "methods_and_checks": [{"for": ["AlN(10-10), with one NH₂ on each top Al and one H on each top N", "amorphous Si₂N₂O with 1.7 NH₂, 3.4 OH and 3.4 NH per nm²", "amorphous Si₃N₄ with 4.3 NH₂ and 4.3 NH per nm²"], "about": "Plane-wave PAW DFT on slabs in VASP 6.6.1, with no zero-point terms. A learned potential proposed the structures, r²SCAN+rVV10 converged them, and any other method is a single point on those. This sort of step hasn't been checked against measurements. Where 17 of our saddles' energies from the gas were set against experiments, mostly for small molecules on silicon and metals, r²SCAN+rVV10 was off by 0.38 eV on average (70% of their mean size), and too low in 16. On the same structures the error was 0.30 eV (55%) in rev-vdW-DF2, 0.28 eV (51%) in RPBE. These checks, and any counts of repeated searches, are from calculations in our DFT code, another code. On our DFT code's structures for 81 cases, VASP's barriers and energies differed from that code's by a mean 0.016 eV in r²SCAN+rVV10 (1.4% of their mean size), by 0.009 eV or less in HSE06-D3(BJ) and RPBE (under 1%), and by 0.031 eV in rev-vdW-DF2 (3%). In the 38 quickest of 64 cases that were repeated whole, r²SCAN+rVV10's values differed by a median 0.013 eV (1%). But three of those searches ended with another path or site, and had values up to fourfold, or 1.5 eV, apart. RPBE has no dispersion term, so can put a state that dispersion binds, as it does a large adsorbed molecule, far too high. The methods' agreement is therefore also counted without it."}, {"for": ["Si(100)-(2×1), with one NH₂ and one H on each dimer, and every NH₂ on the same side of the row", "β-Si₃N₄(0001) with 6.0 NH₂ and 6.0 NH per nm²", "β-Si₃N₄(10-10) with 4.5 NH₂ and 4.5 NH per nm²"], "about": "Plane-wave PAW DFT on slabs in VASP 6.6.1, with no zero-point terms. A learned potential proposed the structures, r²SCAN+rVV10 converged them, and any other method is a single point on those. This sort of step hasn't been checked against measurements. Where 17 of our saddles' energies from the gas were set against experiments, mostly for small molecules on silicon and metals, r²SCAN+rVV10 was off by 0.38 eV on average (70% of their mean size), and too low in 16. On the same structures the error was 0.30 eV (55%) in rev-vdW-DF2, 0.28 eV (51%) in RPBE. These checks, and any counts of repeated searches, are from calculations in our DFT code, another code. On our DFT code's structures for 81 cases, VASP's barriers and energies differed from that code's by a mean 0.016 eV in r²SCAN+rVV10 (1.4% of their mean size), by 0.009 eV or less in HSE06-D3(BJ) and RPBE (under 1%), and by 0.031 eV in rev-vdW-DF2 (3%). In the 38 quickest of 64 cases that were repeated whole, r²SCAN+rVV10's values differed by a median 0.013 eV (1%). But three of those searches ended with another path or site, and had values up to fourfold, or 1.5 eV, apart. RPBE has no dispersion term, so can put a state that dispersion binds, as it does a large adsorbed molecule, far too high. The methods' agreement is therefore also counted without it. A value “on a cluster” is a hybrid's on the slab, corrected to the named method on a cluster that is cut from it, and so isn't independent of that hybrid's."}], "members": [{"member": "AlN(10-10), with one NH₂ on each top Al and one H on each top N", "note": "Its own record lists a doubt.", "r²SCAN+rVV10": -0.19, "HSE06-D3(BJ)": -0.19, "rev-vdW-DF2": -0.21, "RPBE": 0.01}, {"member": "Si(100)-(2×1), with one NH₂ and one H on each dimer, and every NH₂ on the same side of the row", "r²SCAN+rVV10": -0.17, "CCSD(T) on a cluster": -0.16, "HSE06-D3(BJ)": -0.16, "rev-vdW-DF2": -0.18, "RPBE": 0.0, "ωB97M-V on a cluster": -0.15}, {"member": "amorphous Si₂N₂O with 1.7 NH₂, 3.4 OH and 3.4 NH per nm²", "note": "It lies at whichever site of one amorphous patch its own search chose, so a difference from another member can be that of their sites.", "r²SCAN+rVV10": -0.38, "HSE06-D3(BJ)": -0.35, "rev-vdW-DF2": -0.37, "RPBE": -0.08}, {"member": "amorphous Si₃N₄ with 4.3 NH₂ and 4.3 NH per nm²", "note": "Its own record lists a doubt. It lies at whichever site of one amorphous patch its own search chose, so a difference from another member can be that of their sites.", "r²SCAN+rVV10": -0.13, "HSE06-D3(BJ)": -0.11, "rev-vdW-DF2": -0.13, "RPBE": 0.04}, {"member": "β-Si₃N₄(0001) with 6.0 NH₂ and 6.0 NH per nm²", "note": "Its own record lists a doubt.", "r²SCAN+rVV10": -0.1, "HSE06-D3(BJ)": -0.07, "rev-vdW-DF2": -0.1, "RPBE": 0.13}, {"member": "β-Si₃N₄(10-10) with 4.5 NH₂ and 4.5 NH per nm²", "r²SCAN+rVV10": -0.15, "HSE06-D3(BJ)": -0.12, "rev-vdW-DF2": -0.15, "RPBE": 0.08}], "agreement": {"margin": 0.03, "all methods but RPBE and CCSD(T) on a cluster and ωB97M-V on a cluster": {"on_each_member's_sign": {"agree": 6, "disagree": 0}, "on_each_pair's_order": {"agree": 11, "disagree": 0, "too_close_to_tell": 4}}, "all methods": {"on_each_member's_sign": {"agree": 1, "disagree": 3, "too_close_to_tell": 2}, "on_each_pair's_order": {"agree": 10, "disagree": 0, "too_close_to_tell": 5}}, "HSE06-D3(BJ) against r²SCAN+rVV10": {"on_each_member's_sign": {"agree": 6, "disagree": 0}, "on_each_pair's_order": {"agree": 11, "disagree": 0, "too_close_to_tell": 4}, "mean_difference": 0.02, "mean_absolute_difference_as_percent_of_the_mean_size": 10.7, "mean_absolute_difference_in_changes_between_members_as_percent_of_their_mean_size": 13.8}, "rev-vdW-DF2 against r²SCAN+rVV10": {"on_each_member's_sign": {"agree": 6, "disagree": 0}, "on_each_pair's_order": {"agree": 11, "disagree": 0, "too_close_to_tell": 4}, "mean_difference": -0.00333, "mean_absolute_difference_as_percent_of_the_mean_size": 3.6, "mean_absolute_difference_in_changes_between_members_as_percent_of_their_mean_size": 11.2}, "RPBE against r²SCAN+rVV10": {"on_each_member's_sign": {"agree": 1, "disagree": 3, "too_close_to_tell": 2}, "on_each_pair's_order": {"agree": 10, "disagree": 0, "too_close_to_tell": 5}, "mean_difference": 0.217, "mean_absolute_difference_as_percent_of_the_mean_size": 116.1, "mean_absolute_difference_in_changes_between_members_as_percent_of_their_mean_size": 53.7}}}]}